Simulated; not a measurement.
{"formula": "GaN", "space_group": "P6_3mc", "property": "relaxed structure and ground state", "method": {"name": "PBE0", "program": "dft", "in_general": "The crystal is relaxed with density functional theory in a plane-wave PAW code, using PBE0, a hybrid functional with a quarter of exact exchange, with spin. DFT starts from a learned potential's guess (PET-MAD or PET-OMat) where that lies near the starting structure, and from the starting structure too where the guess goes far. A few collinear magnetic orders are tried wherever a moment survives, and the relaxation keeps the starting symmetry unless such an order lowers it. All this is at 0 K, for perfectly ordered crystals, without zero-point energy, spin–orbit coupling, a Hubbard U or long-range dispersion forces. Here r²SCAN relaxes each crystal first and searches its magnetic orders. PBE0 then relaxes it again on a coarser k-mesh, and its energy is corrected to the usual mesh by the change that r²SCAN shows between the two. In HSE06, where we tested it, that leaves an error of about 2 meV per atom in an insulator, and up to 20 in a metal. Where both functionals give a crystal no moments and a gap of over 0.15 eV, and r²SCAN shows that the coarser mesh displaces its structure, that is corrected in the same way."}, "structure": {"cell": {"a": 3.184, "c": 5.176}, "sites": [["Ga", "2b", "1/3", "2/3", 0], ["N", "2b", "1/3", "2/3", 0.3772]], "relaxed_in": "PBE0", "starting_structure": "a calculated one from the Materials Project", "before_relaxation": {"space_group": "P6_3mc", "cell": {"a": 3.189, "c": 5.192}, "sites": [["Ga", "2b", "1/3", "2/3", 0], ["N", "2b", "1/3", "2/3", 0.3768]]}}, "values": {"volume_Å3_per_atom": 11.36, "density_g_per_cm3": 6.12, "formation_energy_eV_per_atom": -0.573, "band_gap_eV": 3.9, "least_direct_gap_eV": 3.9, "magnetic_order": "none"}, "notes_on_the_results": {"notes": ["Relaxed GaN: space group P6_3mc, 4 atoms in the primitive cell, 11.36 Å³ per atom, 6.12 g/cm³", "Neighbours: Ga has 4 N at 1.95 Å [GaN₄ tetrahedron]. N has 4 Ga at 1.95 Å. The shortest Ga–Ga distance is 3.17 Å.", "Formation energy: −0.573 eV per atom, from α-Ga (space group Cmce) and N₂ molecules.", "Magnetism: no moments.", "r²SCAN had relaxed the crystal to 11.37 Å³ per atom.", "Band gap (PBE0): 3.90 eV, direct, at Γ. On this structure r²SCAN's gap is 2.36 eV, and direct."]}, "run_times": {"this_calculation": ["r²SCAN single point, 4 runs (4 atoms): from 2 s (144 k-points) to 16 s (245 k-points, spin-polarised) on 4 vCPUs (Intel Xeon), summing to 31 s.", "r²SCAN relaxation (4 atoms, 245 k-points, 4 steps): 16 s on 4 vCPUs (Intel Xeon).", "PBE0 relaxation (4 atoms, 144 k-points, 3 steps): 22 s on 16 vCPUs (Intel Xeon).", "r²SCAN single point with band energies, 2 runs (4 atoms, 245 k-points): 2 s (bands at 3 k-points) and 4 s (bands at 125 k-points) on 4 vCPUs (Intel Xeon).", "PBE0 single point (4 atoms, 245 k-points): 5 s on 16 vCPUs (Intel Xeon).", "Together these used 11 vCPU-minutes."]}}